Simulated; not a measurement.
{"title": "On bare rutile TiO₂(110), one Ti atom takes 4 tfac", "sort": "removal by an acid", "process": "A model of a step in thermal atomic layer etching. Materials and reagents are varied systematically, so this pair needn't be a known or workable etch.", "surface": "bare rutile TiO₂(110). The reacting atom is one of the top Ti atoms, chosen for its low coordination. It starts with 5 O as neighbours.", "notation": "Each energy is that of its equation's right side less the left, so it's negative where energy is released. What isn't in square brackets is a gas. tfac is trifluoroacetylacetonate.", "series": [{"series": "On oxides, a metal atom takes 4 tfac", "what_changes": "the surface", "here": "bare rutile TiO₂(110)"}, {"series": "On the (110) face of a rutile dioxide, a metal atom takes 4 tfac", "what_changes": "the compound", "here": "TiO₂"}, {"series": "On bare rutile TiO₂(110), one Ti atom takes 4 of an anionic ligand", "what_changes": "the ligand", "here": "tfac"}, {"series": "On bare rutile TiO₂(110), one Ti atom takes one tfac after another", "what_changes": "their number", "here": 4}, {"series": "On oxides, a metal atom takes as many tfac as its valence", "what_changes": "the surface", "here": "bare rutile TiO₂(110)"}], "method": {"slab": "The slab was cut from the bulk crystal, with 3 trilayers, of which the lowest is held. Its back has split water, which stands in for the crystal below. For this record DFT relaxed all but the 54 held atoms of the slab's 126 (Ti₃₆H₁₂O₇₈), in a periodic cell of 10.97 by 10.97 Å at 72° (1.15 nm²) that is 30 Å high.", "dft": "Plane-wave PAW DFT in our DFT code, with a cutoff of 570 eV (around which the plane waves fade out), the Γ point alone, Gaussian smearing of 0.02 eV and a dipole correction. Each gas is one molecule in a box, at the same cutoff. Structures were converged on r²SCAN+rVV10's own forces, to 0.03 eV/Å unless a doubt says otherwise, by our optimiser, in which a learned potential only chooses the next point. Each energy is then a single point with a search for lower electronic states, magnetic ones included. The values in HSE06-D3(BJ), rev-vdW-DF2, RPBE and ωB97M-V are such single points on r²SCAN+rVV10's structures, and not those methods' own minima or saddles. RPBE has no dispersion term, so can put a state that dispersion binds, as it does a large adsorbed molecule, far too high.", "search": "Each changed surface was searched with the potential PET-MAD-S 1.6, learned from r²SCAN without spin, with D3(BJ) added, in 528 to 672 relaxations from random starts, short hot dynamics, ligands placed anew, hops of anions and hops of protons. Only forms in which every ligand is whole and bonded to the reacting atom, and no other metal atom has moved by over 1.6 Å, were counted. Those counts include a deeper search, from new starts and with more moves of anions, for the surface with 3 tfac on its Ti atom and 3 H on its O atoms, the surface with 4 tfac on its Ti atom and 4 H on its O atoms and the surface without its Ti atom and with 4 H in its place. For the surface with 3 tfac on its Ti atom and 3 H on its O atoms, DFT also relaxed a form that was found from another start. The vacancy was also searched without the limit on moves, which gained 0.1 eV at most. More starts were then made from these states' forms and their relatives' (with other ligands, or more or fewer, on this slab or a like one), and most were first relaxed and ranked with a second learned potential. Such a start led DFT to the given form of [the surface with 3 tfac on its Ti atom and 3 H on its O atoms] and [the surface with 4 tfac on its Ti atom and 4 H on its O atoms]. This record's counts and times leave out that ranking, and the starts that weren't kept. Molecules' shapes and spins were searched with the learned potential OrbMol-v2. DFT relaxed the lowest one or few of each, and its own lowest is given. A lower form may exist.", "crystal": "The bulk crystal is TiO₂ in the space group P4_2/mnm, relaxed in r²SCAN+rVV10, with a 4×4×7 mesh of k-points."}, "known_errors": ["This sort missed our check against whether acetylacetone etches oxide powders continuously, a little or not at all, which tests only an order. Over 9 cases, the energy of an atom's whole removal from one flat face in r²SCAN+rVV10 put 7 of 20 like pairs (35%) in the measured order, where the mark was 75% and chance gives 50%. So these energies alone don't tell which oxides an acid etches. No other acid was tested. Split afterwards, 4 of 6 pairs of one valence were right, but only 3 of the other 14. The likely reason is that these energies lack the entropy of the gas that is used up, and so favour a metal that takes more ligands.", "A search with twice the effort and another seed led DFT to a form of one of the changed surfaces over 0.1 eV lower in 11 of 46 repeated cases (by up to 1.33 eV). Those repeats were made without any deeper search. On halides, slabs with 1.5 to 2.1 times the atoms changed 12 cases' energies by 0.076 eV on average (2.1% of their mean size), and by at most 0.22. VASP, on the same structures and where it found the same total moments, changed 26 cases' energies by 0.035 eV on average (1.3% of their mean size), and by at most 0.18. A finer k-mesh changed 24 cases' energies by 0.007 eV on average (0.2% of their mean size), and by at most 0.08.", "With two or more ligands on the atom, one search alone can miss a far lower form. ", "Molecules and crystals passed our check of the changes between like cases, against measured or tabulated enthalpies, which include the vibrations that these energies lack. r²SCAN+rVV10's mean errors, with their shares of the enthalpies' mean size, were 0.17 eV (5%) for 19 sublimations of halides, 0.10 eV (9%) for 13 gaseous dimers and adducts, 0.31 eV (33%) for 9 gas reactions that each exchange two to four F for Cl (half of it from InF₃ alone) and 0.33 eV (35%) for 4 reactions that form gaseous acetylacetonates. In the first two groups its values mostly lie above the enthalpies. On r²SCAN+rVV10's structures the four shares were 4, 8, 50 and 52% in HSE06-D3(BJ); 11, 10, 39 and 46% in rev-vdW-DF2; 43, 42, 41 and 53% in RPBE; 4, 5, 35 and 24% in ωB97M-V.", "Energies are electronic ones, extrapolated to no smearing, with no zero-point, thermal or entropy terms and no spin–orbit coupling. They hold for this slab and coverage, and the slab's size wasn't varied for this case.", "These are differences between minima. No barrier was calculated, nor any decomposition of the ligands, and each gas is the one written molecule, though some would condense or form larger ones."], "doubts": ["Some of these results are doubtful; see the notes after them."], "values": [{"quantity": "energy to take up the last ligand from its acid", "definition": "[the surface with 3 tfac on its Ti atom and 3 H on its O atoms] + Htfac → [the surface with 4 tfac on its Ti atom and 4 H on its O atoms]", "eV": {"r²SCAN+rVV10": -1.33, "HSE06-D3(BJ)": -1.02, "rev-vdW-DF2": -0.85, "RPBE": 1.78, "ωB97M-V": -1.36}, "agreement": "The 4 methods with dispersion agree on the sign, and span 0.51 eV, or 38% of r²SCAN+rVV10's value. RPBE, without dispersion, has the opposite sign to r²SCAN+rVV10."}, {"quantity": "energy for the atom to leave with its ligands", "definition": "[the surface with 4 tfac on its Ti atom and 4 H on its O atoms] → [the surface without its Ti atom and with 4 H in its place] + Ti(tfac)₄", "eV": {"r²SCAN+rVV10": 3.73, "HSE06-D3(BJ)": 3.83, "rev-vdW-DF2": 2.87, "RPBE": -2.2, "ωB97M-V": 4.01}, "agreement": "The 4 methods with dispersion agree on the sign, and span 1.14 eV, or 31% of r²SCAN+rVV10's value. RPBE, without dispersion, has the opposite sign to r²SCAN+rVV10."}, {"quantity": "energy of the whole removal from this site", "definition": "[the starting surface] + 4 Htfac → [the surface without its Ti atom and with 4 H in its place] + Ti(tfac)₄", "eV": {"r²SCAN+rVV10": -1.51, "HSE06-D3(BJ)": -0.8, "rev-vdW-DF2": -1.05, "RPBE": 0.59, "ωB97M-V": -1.53}, "agreement": "The 4 methods with dispersion agree on the sign, and span 0.73 eV, or 48% of r²SCAN+rVV10's value. RPBE, without dispersion, has the opposite sign to r²SCAN+rVV10."}, {"quantity": "energy of the whole removal from the bulk crystal", "definition": "[one Ti atom's share of the bulk crystal] + 4 Htfac → Ti(tfac)₄ + 2 H₂O", "eV": {"r²SCAN+rVV10": 0.37, "HSE06-D3(BJ)": 0.91, "rev-vdW-DF2": 0.46, "RPBE": 1.01, "ωB97M-V": 0.37}, "agreement": "The 4 methods with dispersion agree on the sign, and span 0.54 eV, or 146% of r²SCAN+rVV10's value. RPBE, without dispersion, has the same sign as r²SCAN+rVV10."}], "notes": ["In the search for the surface with 3 tfac on its Ti atom and 3 H on its O atoms, the learned potential met a form 0.66 eV below the given one, in which a ligand was no longer bonded to the reacting atom, and which DFT didn't calculate. That form was passed over, so the state may be metastable.", "With 3 tfac, the Ti atom has moved 6.2 Å from its site, and is already partly removed.", "With 4 tfac, the Ti atom has moved 6.2 Å from its site, and is already partly removed."], "states": {"about": "All of these are r²SCAN+rVV10's, unless a key names another method. An atom's number is its place in the cell, and a bonded neighbour is any atom within about 1.3 times the sum of the covalent radii. A slab's gap and edges are those of the whole thin slab at its k-points, surface states and underside included, so they aren't the material's own. Where a molecule has no bound empty level, its LUMO is a state of its box. The dipole is the whole cell's, and is positive where its positive end is on top. Numbers differ from state to state. Positions are those of the reacting atom, its ligands and their bonded neighbours, or of the atoms around a vacancy, with the vacuum along +z.", "each": [{"state": "the starting surface", "formula": "Ti₃₆H₁₂O₇₈", "bonded_neighbours_Å": {"Ti98": "O86 1.79, O110 1.94, O109 1.94, O119 1.94, O118 1.94"}, "bonds_that_tie_it_to_the_surface_Å": {"Ti98": [1.79, 1.94, 1.94, 1.94, 1.94]}, "bader_charges_e": {"Ti98": 2.33}, "gap_eV": {"r²SCAN+rVV10": 2.27, "HSE06-D3(BJ)": 3.43}, "band_edges_from_the_vacuum_eV": {"r²SCAN+rVV10": {"highest_filled": -7.53, "lowest_empty": -5.26}, "HSE06-D3(BJ)": {"highest_filled": -8.27, "lowest_empty": -4.84}}, "dipole_e_Å": -0.52}, {"state": "the surface with 3 tfac on its Ti atom and 3 H on its O atoms", "formula": "Ti₃₆C₁₅H₂₇O₈₄F₉", "other_starts_relaxed_by_dft_lie_higher_by_eV": [0.14, 0.36, 0.36, 0.43, 0.53], "bonded_neighbours_Å": {"Ti98": "O121 1.76, O144 1.97, O153 1.98, O139 2.00, O167 2.01, O158 2.15", "H127": "O110 0.97", "H128": "O118 0.97", "H129": "O126 0.97"}, "bonds_that_tie_it_to_the_surface_Å": {"Ti98": [1.76]}, "ligands'_bonds_to_metal_atoms_Å": ["tfac: O130–Ti101 2.07, O139–Ti98 2.00, O139–Ti100 2.45", "tfac: O144–Ti98 1.97, O153–Ti98 1.98", "tfac: O158–Ti98 2.15, O167–Ti98 2.01"], "rise_from_its_starting_place_Å": 3.13, "bader_charges_e": {"Ti98": 2.35, "O130": -1.21, "O139": -1.25, "O144": -1.17, "O153": -1.19, "O158": -1.21, "O167": -1.23, "sum over the ligands": -1.85}, "gap_eV": {"r²SCAN+rVV10": 2.24, "HSE06-D3(BJ)": 3.4}, "dipole_e_Å": 0.07}, {"state": "the surface with 4 tfac on its Ti atom and 4 H on its O atoms", "formula": "Ti₃₆C₂₀H₃₂O₈₆F₁₂", "other_starts_relaxed_by_dft_lie_higher_by_eV": [0.68, 0.68, 0.83, 0.84], "bonded_neighbours_Å": {"Ti98": "O121 1.79, O154 1.92, O159 1.95, O173 2.02, O140 2.02, O145 2.18", "H127": "O110 0.98", "H128": "O118 0.98", "H129": "O124 1.00", "H130": "O126 0.97"}, "bonds_that_tie_it_to_the_surface_Å": {"Ti98": [1.79]}, "ligands'_bonds_to_metal_atoms_Å": ["tfac: O131–Ti101 2.11, O140–Ti98 2.02, O140–Ti100 2.37", "tfac: O145–Ti98 2.18, O154–Ti98 1.92", "tfac: O159–Ti98 1.95, O168–Ti99 2.08", "tfac: O173–Ti98 2.02, O182–Ti97 2.16"], "rise_from_its_starting_place_Å": 3.24, "bader_charges_e": {"Ti98": 2.35, "O131": -1.22, "O140": -1.25, "O145": -1.2, "O154": -1.18, "O159": -1.22, "O168": -1.22, "O173": -1.2, "O182": -1.24, "sum over the ligands": -2.54}, "gap_eV": {"r²SCAN+rVV10": 2.22, "HSE06-D3(BJ)": 3.24}, "band_edges_from_the_vacuum_eV": {"r²SCAN+rVV10": {"highest_filled": -6.75, "lowest_empty": -4.53}, "HSE06-D3(BJ)": {"highest_filled": -7.34, "lowest_empty": -4.1}}, "dipole_e_Å": -0.03}, {"state": "Htfac", "formula": "C₅H₅O₂F₃", "bonded_neighbours_Å": {"H1": "O11 1.02"}, "bader_charges_e": {"H1": 0.65, "O11": -1.19}}, {"state": "the surface without its Ti atom and with 4 H in its place", "formula": "Ti₃₅H₁₆O₇₈", "other_starts_relaxed_by_dft_lie_higher_by_eV": [0.09, 0.17], "bonded_neighbours_Å": {"H126": "O121 0.96", "H127": "O108 0.97", "H128": "O118 0.97", "H129": "O122 0.96", "O86": "Ti68 1.83, Ti67 1.84", "O108": "H127 0.97, Ti97 1.98, Ti102 2.01", "O118": "H128 0.97, Ti98 1.96, Ti106 2.03", "O117": "Ti97 1.78, Ti105 1.89", "O109": "Ti98 1.80, Ti103 1.87"}, "gap_eV": {"r²SCAN+rVV10": 2.26, "HSE06-D3(BJ)": 3.42}, "dipole_e_Å": -0.21}, {"state": "Ti(tfac)₄", "formula": "TiC₂₀H₁₆O₈F₁₂", "other_starts_relaxed_by_dft_lie_higher_by_eV": [0.06], "bonded_neighbours_Å": {"Ti1": "8 O at 2.00 to 2.17"}, "bader_charges_e": {"Ti1": 2.38, "O2": -1.17, "O11": -1.18, "O16": -1.17, "O25": -1.18, "O30": -1.17, "O39": -1.18, "O44": -1.17, "O53": -1.18}, "homo_lumo_gap_eV": {"r²SCAN+rVV10": 2.63, "HSE06-D3(BJ)": 3.5}}, {"state": "H₂O", "formula": "H₂O", "bonded_neighbours_Å": {"H1": "O2 0.96"}, "bader_charges_e": {"H1": 0.57, "O2": -1.14}}]}, "notes_on_the_results": {"doubts": ["Binding on this face swings with the number of layers. On the bare slab, split water is bound about 0.1 eV (8%) more strongly than the mean for six and seven layers, and NH₃ within 2% of it. The slab's highest filled level lies in its lower half, about 0.3 eV inside the upper half's gap.", "In the surface with 3 tfac on its Ti atom and 3 H on its O atoms the ligands come within 2.4 Å of their periodic images, so its energy is that of a crowded layer.", "In the surface with 4 tfac on its Ti atom and 4 H on its O atoms the ligands come within 2.2 Å of their periodic images, so its energy is that of a crowded layer."]}, "run_times": ["r²SCAN+rVV10 relaxation in our DFT code, with the learned potential PET-MAD choosing the steps, 18 runs (126 to 186 atoms): 40 to 878 s each on 16 vCPUs (AMD EPYC, AMD EPYC 9755, Intel Xeon).", "r²SCAN+rVV10 single point in our DFT code, with a search for lower electronic states, 18 runs (126 to 186 atoms): 74 to 844 s each on 16 vCPUs (AMD EPYC, AMD EPYC 9755, Intel Xeon, Intel Xeon Platinum 8488C).", "search for low forms with the learned potential PET-MAD and D3(BJ), 11 runs (129 to 186 atoms): 1,236 to 11,655 s each on 16 vCPUs (AMD EPYC, Intel Xeon).", "search for low forms with the learned potential PET-MAD and D3(BJ) (126 atoms): 2,694 s on 32 vCPUs (AMD EPYC).", "rev-vdW-DF2 single point in our DFT code, with a search for lower electronic states, 5 runs (126 to 186 atoms): 41 to 142 s each on 16 vCPUs (AMD EPYC, AMD EPYC 9755, Intel Xeon).", "RPBE single point in our DFT code, with a search for lower electronic states, 5 runs (126 to 186 atoms): 26 to 110 s each on 16 vCPUs (AMD EPYC, AMD EPYC 9755).", "HSE06-D3(BJ) single point in our DFT code, with a search for lower electronic states, 3 runs (126 to 129 atoms): 18 to 21 s each on one H200.", "ωB97M-V single point in our DFT code, with a search for lower electronic states, 3 runs (126 to 186 atoms): 35 to 57 s each on one H100.", "HSE06-D3(BJ) single point in our DFT code, with a search for lower electronic states, 2 runs (171 to 186 atoms): 22 to 24 s each on one H100.", "search for a molecule's low forms with the learned potential OrbMol-v2, 3 runs (3 to 57 atoms): 8 to 693 s each on 8 vCPUs (AMD EPYC).", "r²SCAN+rVV10 relaxation of a molecule in our DFT code, with the learned potential OrbMol-v2 choosing the steps, 4 runs (3 to 57 atoms): 14 to 575 s each on 16 vCPUs (AMD EPYC, Intel Xeon).", "r²SCAN+rVV10 single point of a molecule in our DFT code, with a search for lower electronic states, 3 runs (15 to 57 atoms): 43 to 732 s each on 16 vCPUs (AMD EPYC, Intel Xeon).", "rev-vdW-DF2 single point of a molecule in our DFT code, with a search for lower electronic states, 2 runs (15 to 57 atoms): 20 to 69 s each on 16 vCPUs (AMD EPYC).", "RPBE single point of a molecule in our DFT code, with a search for lower electronic states, 2 runs (15 to 57 atoms): 10 to 109 s each on 16 vCPUs (AMD EPYC, Intel Xeon).", "HSE06-D3(BJ) single point of a molecule in our DFT code, with a search for lower electronic states (15 atoms): 19 s on one H200.", "ωB97M-V single point of a molecule in our DFT code, with a search for lower electronic states (15 atoms): 22 s on one H200.", "ωB97M-V single point in our DFT code, with a search for lower electronic states, 2 runs (129 atoms): 35 to 38 s each on one H200.", "HSE06-D3(BJ) single point of a molecule in our DFT code, with a search for lower electronic states (57 atoms): 516 s on 16 vCPUs (Intel Xeon).", "a run of our DFT code that needed more memory (57 atoms): 184 s on 16 vCPUs (Intel Xeon).", "ωB97M-V single point of a molecule in our DFT code, with a search for lower electronic states (57 atoms): 54 s on one H100.", "r²SCAN+rVV10 single point of a molecule in our DFT code, with a search for lower electronic states (3 atoms): 32 s on 8 vCPUs (AMD EPYC).", "rev-vdW-DF2 single point of a molecule in our DFT code, with a search for lower electronic states (3 atoms): 18 s on 8 vCPUs (AMD EPYC).", "RPBE single point of a molecule in our DFT code, with a search for lower electronic states (3 atoms): 11 s on 8 vCPUs (AMD EPYC).", "HSE06-D3(BJ) single point of a molecule in our DFT code, with a search for lower electronic states (3 atoms): 20 s on 8 vCPUs (AMD EPYC).", "ωB97M-V single point of a molecule in our DFT code, with a search for lower electronic states (3 atoms): 66 s on 8 vCPUs (AMD EPYC).", "r²SCAN+rVV10 single point of the bulk crystal in our DFT code, with a search for lower electronic states (6 atoms): 6 s on 16 vCPUs (AMD EPYC).", "rev-vdW-DF2 single point of the bulk crystal in our DFT code, with a search for lower electronic states (6 atoms): 5 s on 16 vCPUs (AMD EPYC).", "RPBE single point of the bulk crystal in our DFT code, with a search for lower electronic states (6 atoms): 4 s on 16 vCPUs (AMD EPYC).", "HSE06-D3(BJ) single point of the bulk crystal in our DFT code, with a search for lower electronic states (6 atoms): 14 s on one H100.", "ωB97M-V single point of the bulk crystal in our DFT code, with a search for lower electronic states (6 atoms): 13 s on one H200."]}